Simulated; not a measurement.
{"formula": "BiSnSbO6", "space_group": "P312", "property": "point defect", "of": {"defect": "Sb vacancy"}, "method": {"name": "DD-RSH-CAM supercell at one k-point, with the atoms held where r²SCAN left them after a search in PBEsol, and corrected for its size", "program": "VASP 6.6.1, with our DFT code for the band gap and the permittivities, and pydefect 0.10.1 for the correction"}, "notes": ["Charges from +3 to −5 were calculated, in a supercell of 72 atoms whose images lie 9.9 Å apart. There, at one mean-value k-point, away from Γ, VASP relaxed 62 defect structures with PBEsol, and then, with r²SCAN, the best at each charge that the defect held. A relaxation stops, often at its first step in the second functional, once it is predicted to gain under 4 meV more in the first or 8 meV in the second, and that gain is counted. One that runs out of steps may have up to 50 meV left. The size correction (after Kumagai and Oba) uses a static permittivity of 23 to 25 by axis.", "VASP then ran DD-RSH-CAM on seven of the defect's structures and on the perfect cell, with the atoms held. Those are the states that were stable in r²SCAN or might become so, and the hybrid hasn't tested any other charge. The valence-band top is the perfect cell's highest level, moved by r²SCAN's step from its k-point to the true top, and the gap of 4.2 eV is DD-RSH-CAM's by our DFT code. These values leave out spin–orbit coupling, which narrows the ground state's gap by 0.39 eV. DD-RSH-CAM's share of exact exchange falls from 100% at short range to 21% at long range, which is the inverse of the crystal's electronic permittivity, and is half way between at 0.4 Å.", "Only the nearest neighbours are listed, so longer bonds may be left out.", "In our tests on nine oxides of Zn, Cd or main-group metals, DD-RSH-CAM's gap was always wider than the measured one, by 0.7 eV on average. So this gap may be too wide, and levels may lie nearer one edge or both than is given.", "The remaining notes are on the crystal's structure and ground state.", "With spin–orbit coupling a gap in r²SCAN is usually too narrow, so it needn't be nearer the real one than the gap without."], "caution": "Some of these results are doubtful; see the notes after them.", "values": {"host_band_gap_eV": 4.21, "stable_charges": [0, -1, -2, -5], "further_charges_may_be_stable": true, "transition_levels": [{"charges": "0/-1", "above_valence_band_eV": 0.99, "below_conduction_band_eV": 3.22}, {"charges": "-1/-2", "above_valence_band_eV": 1.41, "below_conduction_band_eV": 2.8}, {"charges": "-2/-5", "above_valence_band_eV": 1.9, "below_conduction_band_eV": 2.31}]}, "structure": {"cell": {"a": 5.357, "c": 4.965}, "sites": [["Bi", "1a", 0, 0, 0], ["Sn", "1d", "1/3", "2/3", 0.5], ["Sb", "1f", "2/3", "1/3", 0.5], ["O", "6l", 0.3697, 0.01, 0.2791]], "relaxed_in": "r²SCAN", "starting_structure": "a calculated one, made by putting other elements into a structure from the Materials Project or the Crystallography Open Database and relaxing it with the learned potential PET-OMat"}, "ground_state": {"method": "r²SCAN", "program": "our DFT code", "energy_above_hull_meV_per_atom": 30, "magnetic_order": "none"}, "notes_on_the_results": {"notes": ["As the Fermi level rises through the gap, the defect's charge goes from 0 to −1, then −2, then −5. (0/−1) lies 0.99 eV above the valence-band top and 3.22 eV below the conduction-band bottom. (−1/−2) lies 1.41 eV above the valence-band top and 2.80 eV below the conduction-band bottom. (−2/−5) lies 1.90 eV above the valence-band top and 2.31 eV below the conduction-band bottom. It takes more than one electron at once (negative U), and there the charge −3 lies 0.05 eV higher and −4 lies 0.24 eV higher. No positive state was found to be stable in the gap.", "Counting from the valence-band top, the study from r²SCAN's energies, in HSE06's gap of 3.4 eV, has (0/−1) at 0.75 eV; (−1/−2) at 1.00 eV; (−2/−3) at 1.13 eV; (−3/−5) at 1.40 eV. That puts (0/−1) 2.70 eV, (−1/−2) 2.45 eV, (−2/−3) 2.32 eV and (−3/−5) 2.05 eV below HSE06's conduction-band bottom.", "At a charge of −5, its 6 nearest O (at first 1.99 Å away) move about 0.25 Å outwards. At a charge of −2, with one unpaired electron and 95% of the atoms' spin on two O, one O atom nearby moves 3.1 Å, into the empty site, and then has 1 Sn at 1.94 Å and 1 Bi at 2.08 Å, while 2 other O atoms move 2.6 to 3.1 Å, and two O have formed a bond of 1.36 Å. At a charge of −1, one O atom nearby moves 1.8 Å, into the empty site, and then has 2 O at 1.44 to 1.50 Å. At a charge of 0, with one unpaired electron and 91% of the atoms' spin on two O, one O atom nearby moves 3.0 Å, into the empty site, and then has 1 Sn at 1.95 Å and 1 Bi at 2.09 Å, while 2 other O atoms move 2.6 Å, and 4 atoms have between them formed 2 O–O bonds of 1.40 to 1.43 Å.", "At a charge of 0, DD-RSH-CAM leaves a force of 4.0 eV/Å, net of any in the perfect cell, on an atom, so that state might gain up to some tenths of an eV by relaxing.", "At a charge of −3 or above, the vacancy's holes can bond the anions around it in many ways. So further starting structures brought those anions together, or moved one towards the empty site. The most promising new structures, if any, were also relaxed in r²SCAN, and count where it finds them clearly lower. A still lower one isn't ruled out. At a charge of −5 the correction for the cell's size is 3.4 eV. It takes the charge as a point, and hasn't been tested here at so high a charge, so what rests on that state is less sure than usual.", "The study in r²SCAN has these doubts, which the hybrid hasn't tested. With the Fermi level at the conduction-band bottom, Sn on Sb's site and a distant vacancy of Sn together cost 1.4 eV less, so there this vacancy may turn into such a pair.", "Another form of this crystal is 1 meV per atom lower, so this one may be unstable to a distortion that this supercell can't hold.", "The remaining notes are on the crystal's structure and ground state.", "Without spin–orbit coupling, a wide gap in r²SCAN of an oxide of Bi is typically within about 10% of the measured edge of absorption."], "on_the_method": {"known_error": "This sort of defect wasn't checked systematically, but donors' levels deeper than 0.1 eV were 0.4 eV from measured ones on average, and anion vacancies' 0.2 eV."}}, "run_times": {"this_property": ["Our DFT code, r²SCAN DFPT permittivity and Born charges with their ground state (9 atoms, 96 k-points, further k-points of its own for the field's response): 19 s on 4 vCPUs (Intel Xeon 6975P-C).", "Our DFT code, RPA@r²SCAN dielectric matrix at one q-point with its ground state (9 atoms, 2×2×2 k-mesh, 1,108 empty bands, 150 eV screening cutoff): 18 s on 16 vCPUs (Intel Xeon).", "Our DFT code, DD-RSH-CAM single point (9 atoms, 96 k-points): 42 s on 16 vCPUs (Intel Xeon).", "Our DFT code, DD-RSH-CAM's screened stand-in single point with band energies (9 atoms, 96 k-points, bands at 2 k-points): 89 s on 16 vCPUs (Intel Xeon).", "Our DFT code, r²SCAN single point (9 atoms, 96 k-points): 7 s on 4 vCPUs (AMD EPYC).", "Our DFT code, HSE06 single point with band energies (9 atoms, 96 k-points, bands at 2 k-points): 46 s on 16 vCPUs (Intel Xeon).", "Our DFT code, r²SCAN single point with band energies (9 atoms, 150 k-points, bands at 4 k-points): 14 s on 4 vCPUs (Intel Xeon).", "Our DFT code, r²SCAN DFPT Γ-point phonons, permittivity and Born charges with their ground state (9 atoms, 96 k-points, further k-points of its own for the field's response): 39 s on 16 vCPUs (Intel Xeon).", "pydefect, finite-size charge corrections, 78 runs: 2 to 6 s each on 4 vCPUs, summing to 3.6 min.", "Its runs, timed or not, include those on the perfect crystal, and the semilocal search for the defect's structures."]}}